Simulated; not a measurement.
{"formula": "Fe3CoP2", "space_group": "Pmc2_1", "property": "magnetic ground state among collinear orders", "method": {"name": "r²SCAN", "program": "dft", "known_error": "On metals of V to Ni other than oxides and halides in our tests, it told rightly whether a magnet has a net moment or is an antiferromagnet in 82 of 96, made strong magnets' net moments 14% too large on average, and gave moments to 13 of 22 that have no magnetic order. Its competing phases and elements may have used any of our builds. Put on one zero, their energies agreed within 0.13 meV per atom in nine of ten, but about one magnetic run in fifty ended in another state."}, "notes": ["The moments are spins alone, and a site's is that within a sphere whose radius is about 0.4 of its atom's shortest bond.", "A label such as Fe1 counts that element's sites, in the structure's order.", "Moments that are too large can reverse the polarisation's sign, as they do in iron.", "r²SCAN puts the magnetic metals Cr, Fe and Co too low in energy beside many of their compounds, so one that has been made can seem unstable, most of all where that element is among its competing phases.", "In our tests r²SCAN made most magnetic metals' net moments too large, a few by over half. A weak moment can be several times too large, and even a large one may not be real."], "caution": "Some of these results are doubtful; see the notes after them.", "structure": {"cell": {"a": 3.459, "b": 6.46, "c": 5.877}, "sites": [["Fe", "2a", 0, 0.085, 0], ["Fe", "2a", 0, 0.3149, 0.3784], ["Fe", "2b", 0.5, 0.1855, 0.6724], ["Co", "2b", 0.5, 0.4083, 0.0505], ["P", "2a", 0, 0.3816, 0.7448], ["P", "2b", 0.5, 0.1309, 0.2951]], "relaxed_in": "r²SCAN", "starting_structure": "a guess, made by putting other elements into another crystal's structure, and relaxing or resizing it with learned potentials"}, "values": {"magnetic_order": "ferromagnetic", "kind_of_order_is_decided_in_this_method": true, "net_moment_μB_per_formula_unit": 5.08, "magnetisation_T": 0.9, "site_moments_μB": {"Fe1": 2.77, "Fe2": 0.48, "Fe3": 0.81, "Co": 1.33, "P2": -0.03}, "spin_polarisation_at_fermi_level_percent": -26, "list_of_orders": [{"order": "parallel spins", "energy_meV_per_magnetic_atom": 0}, {"order": "spins opposed in none of the Fe2–Fe3 pairs at 2.58 Å, all of the Co–Fe3 pairs at 2.65 Å, all of the Co–Fe2 pairs at 2.66 Å, none of the Fe1–Fe3 pairs at 2.66 Å and none of the Fe1–Fe1 pairs at 3.46 Å (0.9 μB on Co)", "energy_meV_per_magnetic_atom": 31}, {"order": "spins opposed in half of the Fe2–Fe3 pairs at 2.58 Å, none of the Co–Fe3 pairs at 2.65 Å, half of the Co–Fe2 pairs at 2.66 Å, half of the Fe1–Fe3 pairs at 2.66 Å and all of the Fe1–Fe1 pairs at 3.46 Å", "energy_meV_per_magnetic_atom": 76}, {"order": "spins opposed in all of the Fe2–Fe3 pairs at 2.58 Å, all of the Co–Fe3 pairs at 2.65 Å, none of the Co–Fe2 pairs at 2.66 Å, half of the Fe1–Fe3 pairs at 2.66 Å and none of the Fe1–Fe1 pairs at 3.46 Å", "energy_meV_per_magnetic_atom": 93}]}, "ground_state": {"method": "r²SCAN", "program": "dft", "energy_above_hull_meV_per_atom": 75}, "notes_on_the_results": {"notes": ["By their coarse meshes of k-points, the list's energies can be several meV off.", "The polarisation is averaged over about 0.1 eV, and is negative since it favours the minority spin.", "Another structure of this formula, one from our own calculations in space group Pmc2_1 too but with its atoms arranged differently, lies 72 meV per atom below the crystal.", "This is the lowest state found from 46 collinear starts. The list's distances and energies, per magnetic atom, are from rougher runs with fewer k-points, on the structure relaxed from parallel spins. With the two compared states relaxed and with the full k-points, the best other state lies 27 meV per magnetic atom higher. The list leaves out further states, from +79 up. The atoms that count as magnetic here are 2/3 of the Fe and all of the Co.", "It isn't a half-metal: the minority spin has a gap of 0.08 eV, but the Fermi level lies 0.07 eV below it."]}}